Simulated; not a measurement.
{"formula": "Cu6NbO8", "space_group": "F222", "property": "relaxed structure and formation energy", "method": {"name": "r²SCAN+U (U = 3 eV on Cu)", "program": "dft", "known_error": "On oxides, oxysalts and halides of mono- and divalent Cu in our tests, each left out of the fit of its elements' energies, it missed measured formation enthalpies by 0.02 eV per atom on average. Its competing phases and elements may have used any of our builds. Put on one zero, their energies agreed within 0.13 meV per atom in nine of ten, but about one magnetic run in fifty ended in another state."}, "notes": ["A learned potential took the relaxation's first steps, and DFT finished it. No distortion of lower symmetry was looked for, except any that an order of spins or orbitals brings, so the crystal may be unstable against one.", "The hull is built from a list of measured and predicted phases of these elements, in the same method. Most of those were relaxed by a learned potential and then loosely by DFT, which in a few left the potential's cell as it was.", "The energies of the metals with a U, and of O₂, F₂ and Cl₂, each have a shift that is fitted to measured formation enthalpies.", "A label such as Cu1 counts that element's sites, in the structure's order.", "The formation energy is relative to Cu's fitted energy, bcc Nb and O₂'s fitted energy.", "r²SCAN+U can choose the wrong magnetic order, or give one to a crystal that really has none."], "caution": "Some of these results are doubtful; see the notes after them.", "structure": {"cell": {"a": 8.988, "b": 9.192, "c": 9.232}, "sites": [["Cu", "8e", 0.2802, 0, 0], ["Cu", "8f", 0, 0.2471, 0], ["Cu", "8g", 0, 0, 0.2253], ["Nb", "4c", 0.25, 0.25, 0.25], ["O", "16k", 0.0952, 0.1195, 0.366], ["O", "16k", 0.1312, 0.1137, 0.1011]], "relaxed_in": "r²SCAN+U (U = 3 eV on Cu)", "before_relaxation": {"source": "a calculated one from the Alexandria database", "space_group": "Fm-3m", "cell": {"a": 9.249}, "sites": [["Cu", "24d", 0, 0.25, 0.25], ["Nb", "4a", 0, 0, 0], ["O", "32f", 0.1357, 0.1357, 0.1357]]}}, "values": {"formation_energy_eV_per_atom": -1.163, "energy_above_hull_meV_per_atom": 138, "band_gap_eV": 0.0, "states_at_fermi_level_per_eV_per_atom": 0.05, "unenhanced_sommerfeld_coefficient_mJ_per_K2_per_mol_of_atoms": 0.12, "density_g_per_cm3": 5.24, "volume_Å3_per_atom": 12.71, "magnetic_order": "ferrimagnetic", "kind_of_order_is_decided_in_this_method": false, "net_moment_μB_per_formula_unit": 1.0, "dimensions_of_bonding": 3, "is_polar": false, "nearest_neighbours_Å": {"Cu–O": 1.9, "Nb–O": 2.13}, "neighbours": {"Cu1": "4 O (2 at 1.94 and 2 at 2.00 Å) [CuO₄ square, angles 78 to 112°]", "Cu2": "4 O at 1.94 Å [CuO₄, with angles of 80, 102 and 167°]", "Cu3": "4 O (2 at 1.90 and 2 at 1.95 Å) [CuO₄ square, angles 80 to 108°]", "Nb": "8 O (4 at 2.13 and 4 at 2.14 Å) [distorted NbO₈ cube]", "O1": "3 Cu (1 at 1.90, 1 at 1.94 and 1 at 2.00 Å) and 1 Nb at 2.13 Å", "O2": "3 Cu (2 at 1.94 and 1 at 1.95 Å) and 1 Nb at 2.14 Å"}, "shortest_distances_of_other_pairs_Å": {"Cu–Cu": 3.05, "Cu–Nb": 3.22}, "lowest_mixture_of_other_formulas": [{"formula": "CuO", "space_group": "C2/c", "share_of_atoms": 0.6, "formation_energy_eV_per_atom": -0.813, "structure_is_from": "the Materials Project"}, {"formula": "CuNb2O6", "space_group": "P2_1/c", "share_of_atoms": 0.3, "formation_energy_eV_per_atom": -2.517, "structure_is_from": "the Materials Project"}, {"formula": "Cu2O", "space_group": "Pn-3m", "share_of_atoms": 0.1, "formation_energy_eV_per_atom": -0.575, "structure_is_from": "the Materials Project"}], "energy_above_that_mixture_meV_per_atom": 138}, "notes_on_the_results": {"notes": ["The states at the Fermi level are averaged over about 0.1 eV. Its bands overlap so little that this average may be what gives it most of them, so they and the Sommerfeld coefficient are only rough.", "The crystal's relaxation began in space group Fm-3m with 15 atoms in the primitive cell, and didn't keep that symmetry.", "Through its 4 O, each Cu shares edges with 2 Nb, and corners with 8 Cu (Cu–O–Cu 102 to 127°). Through its 8 O, Nb shares edges with 12 Cu.", "Another structure of this formula, one from the Materials Project in space group Fm-3m, lies 3 meV per atom above the crystal, which counts as a tie, and has nearly the same volume.", "The magnetic order is undecided, since the lowest states are too close to rank with confidence.", "Occupations of the d shells' natural orbitals, out of 1 for each spin, with U = 3 eV on Cu: Cu1, majority 1.00 × 2, 0.99, 0.98, 0.97 and minority 1.00 × 2, 0.99, 0.97, 0.58; Cu3, majority 1.00 × 2, 0.99, 0.98 × 2 and minority 1.00 × 3, 0.97, 0.43; Cu2, majority 1.00 × 2, 0.99, 0.98, 0.97 and minority 1.00 × 2, 0.99, 0.97, 0.53.", "The electrons with a U may settle in several states, and this is the lowest that a search found in this cell.", "It has no gap, as the valence and conduction bands overlap, by at least 0.07 eV.", "The crystal comes out as a metal with its U, which suits insulators: a U favours moments, and an order of charges or orbitals that would open a gap can be missed."]}, "run_times": {"relaxation_and_ground_state": ["The learned potential PET-MAD, first guess at the structure, which DFT may not use (15 atoms): 11 s on 4 vCPUs (Intel Xeon).", "r²SCAN+U single point, 10 runs (15 atoms): from 5 s (5×5×5 k-mesh, light settings) to 28 s (8×8×8 k-mesh, spin-polarised) on 4 vCPUs, summing to 2.2 min.", "r²SCAN+U search for the lowest filling of the orbitals, 3 runs (15 atoms, 16 k-points, spin-polarised, light settings): 11 to 21 s each on 4 vCPUs, summing to 50 s.", "r²SCAN+U relaxation, 2 runs (15 atoms, 6×6×6 k-mesh, spin-polarised, 5 steps): 28 to 39 s each on 4 vCPUs.", "r²SCAN+U single point, 20 runs (spin-polarised): from 13 s (30 atoms, 72 k-points, light settings) to 79 s (30 atoms, 256 k-points) on 16 vCPUs (AMD EPYC), summing to 10 min.", "r²SCAN+U single point, 13 runs (15 atoms): from 11 s (5×5×5 k-mesh, light settings) to 33 s (5×5×5 k-mesh, spin-polarised, light settings) on 4 vCPUs (AMD EPYC), summing to 4.5 min.", "r²SCAN+U relaxation, 5 runs (spin-polarised): from 29 s (30 atoms, 96 k-points, 5 steps) to 79 s (30 atoms, 96 k-points, 7 steps) on 16 vCPUs (AMD EPYC), summing to 4.7 min.", "r²SCAN+U single point with band energies, 5 runs (15 atoms, 8×8×8 k-mesh, spin-polarised): from 27 s (bands at 15 k-points) to 2.0 min (bands at 623 k-points) on 16 vCPUs (AMD EPYC), summing to 4.5 min.", "Together these used 5.8 vCPU-hours."]}}